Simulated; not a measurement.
{"formula": "RhPt3", "space_group": "P4/mmm", "property": "magnetocrystalline anisotropy and orbital moments", "method": {"name": "r²SCAN with spin–orbit coupling, in the projected form, by second variation, summed by tetrahedra", "program": "dft", "known_error": "On 20 ferromagnetic metals in our tests, given their measured structures and orders, it had the measured easy direction for 16 and the anisotropy constant within a factor of two for 10, but another order can reverse its sign. r²SCAN has no unique form for spins that can tilt. On 60 random magnets with small cells, in the DFT code but with smearing, older PAW data and coarser k-meshes, the spin–orbit part in its multicollinear form, which we trust less, differed from the projected form's by a median of 21%, and had the other sign for 6. In the projected form, second variation came within 10% of self-consistent runs for 56 of the 58 of those that had both."}, "notes": ["The anisotropy field is 2K/M, the magnetic hardness is √(K/μ₀M²), and the bound on the energy product is for a coercivity as large as that field.", "With so heavy an element, second variation can be a third off a self-consistent result.", "The anisotropy is for 0 K, and includes the dipolar energy. We haven't tested the orbital moments against measurements.", "An element's sites are numbered as they come in the structure.", "The remaining notes are on the crystal's structure and ground state.", "The magnetic orders were compared without spin–orbit coupling, which is strong on Rh, and can change which is lowest.", "r²SCAN can give a metal moments that are too large, or that the real one lacks, and can choose the wrong order."], "values": {"anisotropy_constant_MJ_per_m3": 6.31, "anisotropy_energy_meV_per_magnetic_atom": 2.4, "easy_axis": "c", "direction_is_clear_of_the_k_point_error": true, "anisotropy_field_T": 37, "magnetic_hardness_parameter": 6.62, "bound_on_the_energy_product_kJ_per_m3": 36, "spin_magnetisation_T": 0.43, "orbital_moments_μB": {"spins along c": {"Rh": 0.067, "Pt1": 0.047, "Pt2": 0.077}, "spins along a": {"Rh": 0.047, "Pt1": 0.038, "Pt2": 0.08}}}, "structure": {"cell": {"a": 2.759, "c": 7.88}, "sites": [["Rh", "1a", 0, 0, 0], ["Pt", "1b", 0, 0, 0.5], ["Pt", "2h", 0.5, 0.5, 0.2428]], "relaxed_in": "r²SCAN", "starting_structure": "a calculated one from the Alexandria database"}, "ground_state": {"method": "r²SCAN", "program": "dft", "energy_above_hull_meV_per_atom": 0, "magnetic_order": "ferromagnetic"}, "notes_on_the_results": {"notes": ["Spin–orbit coupling is added to the collinear state by second variation. In r²SCAN the spin moments within atomic spheres are Rh 1.16, Pt1 0.25, Pt2 0.42 μB. The magnetic atoms are taken to be those of Rh.", "The easy axis is c. Spins at right angles to it, along a, cost 2.36 meV per magnetic atom more, so K = 6.31 MJ/m³, to within about 0.48 from the k-points and how they are summed.", "In meV per magnetic atom, the energy along a less that along c is made of +2.01 from spin–orbit coupling in second variation with smearing, +0.36 from removing the smearing and −0.01 from the dipolar fields between the atoms (without a sample's shape). Half the change in each element's spin–orbit energy is Rh −0.64, Pt +2.38. That splits what two elements cause together equally between them, and would add up to the first part if second order were exact.", "Orbital moments are means over a site's atoms, projected on orthogonalised (Löwdin) atomic orbitals, in second variation, and positive where parallel to the atom's spin.", "The dipolar part is summed over the spin density of the run without spin–orbit coupling. It leaves out each atom's field on itself, taking an atom to be all the points that lie nearest to it.", "In its projected form, r²SCAN sees the spin density only along the direction that is being tested, so a tilt of the spins away from that direction has no exchange field.", "The finest k-mesh has 26,460 points. The directions' energies are summed on it by tetrahedra, which have no smearing but converge more slowly with the k-mesh. The density, the spin and orbital moments and the elements' shares have a Gaussian smearing of 0.1 eV. The PAW data and the cutoff, of 627 eV, are the defaults of the DFT code."]}, "run_times": {"this_property": ["r²SCAN single point (4 atoms, 980 k-points, spin-polarised): 26 s on 4 vCPUs (Intel Xeon).", "NumPy and SciPy, dipolar sum over the spin density: 2 s on 4 vCPUs (Intel Xeon).", "r²SCAN single point with force-theorem magnetic anisotropy, continued from the converged state, 2 runs (4 atoms, 980 k-points, spin-polarised): 4.5 min (7,840-point k-mesh for the non-self-consistent bands) and 11 min (26,460-point k-mesh for the non-self-consistent bands) on 4 vCPUs (Intel Xeon).", "Together these used 62 vCPU-minutes."]}}